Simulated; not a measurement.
{"formula": "Sc3Zn2Al", "space_group": "Cmmm", "property": "relaxed structure and formation energy", "method": {"name": "r²SCAN", "program": "dft", "known_error": "On alloys and other crystals with few anions or none in our tests, it missed measured formation enthalpies by 0.05 eV per atom and volumes by 1.5% on average. Its competing phases and elements may have used one too. Put on one zero, their energies agreed within 0.13 meV per atom in nine of ten, but about one magnetic run in fifty ended in another state."}, "notes": ["A learned potential took the relaxation's first steps, and DFT finished it. No distortion of lower symmetry was looked for, except any that an order of spins or orbitals brings, so the crystal may be unstable against one.", "The hull is built from a list of measured and predicted phases of these elements, in the same method. Most of those were relaxed by a learned potential and then loosely by DFT, which in a few left the potential's cell as it was.", "In our tests the cohesive energies of 22 transition metals missed by 0.4 eV per atom on average, and a compound carries its elements' errors in proportion.", "The states at the Fermi level are averaged over about 0.1 eV.", "A label such as Sc1 counts that element's sites, in the structure's order.", "The formation energy is relative to hcp Sc (ferromagnetic in r²SCAN, unlike the real metal; the moments lower that metal by about 40 meV per Sc atom), hcp Zn and fcc Al.", "Our list of phases has no other structure of this formula, so none was compared."], "structure": {"cell": {"a": 4.734, "b": 14.221, "c": 3.342}, "sites": [["Sc", "2a", 0, 0, 0], ["Sc", "4i", 0, 0.3294, 0], ["Zn", "4j", 0, 0.1631, 0.5], ["Al", "2c", 0.5, 0, 0.5]], "relaxed_in": "r²SCAN", "before_relaxation": {"source": "a calculated one from the Alexandria database", "space_group": "Cmmm", "cell": {"a": 4.746, "b": 14.248, "c": 3.371}, "sites": [["Sc", "2a", 0, 0, 0], ["Sc", "4i", 0, 0.3302, 0], ["Zn", "4j", 0, 0.1641, 0.5], ["Al", "2c", 0.5, 0, 0.5]]}}, "values": {"formation_energy_eV_per_atom": -0.434, "energy_above_hull_meV_per_atom": 0, "cohesive_energy_eV_per_atom": 3.54, "band_gap_eV": 0.0, "states_at_fermi_level_per_eV_per_atom": 0.79, "unenhanced_sommerfeld_coefficient_mJ_per_K2_per_mol_of_atoms": 1.87, "density_g_per_cm3": 4.32, "volume_Å3_per_atom": 18.75, "magnetic_order": "none", "dimensions_of_bonding": 3, "is_polar": false, "nearest_neighbours_Å": {"Sc–Zn": 2.86, "Sc–Al": 2.9}, "neighbours": {"Sc1": "4 Zn at 2.86 Å, 4 Al at 2.90 Å and 6 Sc (2 at 3.34 and 4 at 3.39 Å)", "Sc2": "6 Zn at 2.90 Å, 2 Al at 2.95 Å and 6 Sc (2 at 3.27, 2 at 3.34 and 2 at 3.39 Å)", "Zn": "8 Sc (2 at 2.86 and 6 at 2.90 Å) and 2 Al at 3.31 Å", "Al": "8 Sc (4 at 2.90 and 4 at 2.95 Å) and 4 Zn at 3.31 Å"}, "shortest_distances_of_other_pairs_Å": {"Zn–Zn": 3.34, "Al–Al": 3.34}, "lowest_mixture_of_other_formulas": [{"formula": "Sc4Zn3Al", "space_group": "R-3m", "share_of_atoms": 0.857, "formation_energy_eV_per_atom": -0.428, "structure_is_from": "Alexandria"}, {"formula": "Sc6ZnAl5", "space_group": "Cmmm", "share_of_atoms": 0.143, "formation_energy_eV_per_atom": -0.469, "structure_is_from": "Alexandria"}], "energy_above_that_mixture_meV_per_atom": 0}, "notes_on_the_results": {"notes": ["The relaxed crystal is itself among the listed phases, one from Alexandria.", "No lower state came from starting with parallel or opposed spins."]}, "run_times": {"relaxation_and_ground_state": ["The learned potential PET-MAD, first guess at the structure, which DFT may not use (6 atoms): 13 s on 4 vCPUs (AMD EPYC).", "r²SCAN single point, 10 runs (6 atoms): from 9 s (384 k-points, light settings) to 29 s (384 k-points, spin-polarised, light settings) on 4 vCPUs (AMD EPYC), summing to 3.0 min.", "r²SCAN single point, 8 runs (12 atoms, 192 k-points, spin-polarised, light settings): 6 to 11 s each on 16 vCPUs, summing to 73 s.", "r²SCAN relaxation (6 atoms, 336 k-points, 5 steps): 19 s on 4 vCPUs (AMD EPYC).", "r²SCAN single point with band energies (6 atoms, 384 k-points, bands at 334 k-points): 9 s on 16 vCPUs (AMD EPYC).", "Together these used 36 vCPU-minutes."]}}